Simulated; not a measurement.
{"film": "amorphous In–Ga–Zn oxide (In:Ga:Zn = 1:1:2)", "defect": "one added H", "method": "Plane-wave PAW DFT in VASP 6.6.1, with the potentials In_d, Ga_d_GW, Zn, O and H, at 450 eV, in a periodic amorphous cell of about 72 metal atoms, made self-consistent at the one k-point (¼, ¼, ¼). Each run begins with a rough one in PBEsol, which in a charged cell gives a BRMIX warning, as it starts from neutral atoms. Every run is a single point at a structure that r²SCAN relaxed in our DFT code, in a cell that a learned potential had quenched. A defect's structure is a minimum from a search about one site. It needn't be the lowest there, nor its charge the stable one. The cell has one defect for about 100 O, and a uniform background cancels any charge. Its O are matched to the perfect film's by the least movement, which also names any vacant site, and a distance from the defect is from the nearest of that site and its H. r²SCAN and LAK are meta-GGAs, and HSE06 is a screened hybrid. A hyperfine coupling, as ESR or ENDOR sees it, is between the cell's one unpaired electron and a nucleus, with the atoms at rest, scalar relativity and no spin–orbit coupling. It has an isotropic (Fermi contact) part and a dipolar one, and its principal values include both. The core's polarisation is included for O, and left out for the metals. The nuclear g-factors are 5.586 for ¹H, −0.758 for ¹⁷O, 1.231 for ¹¹⁵In, 1.344 for ⁶⁹Ga and 0.350 for ⁶⁷Zn, from PySCF's table. An atom's spin is that within its own sphere, so the atoms' spins add up to less than one, and H's small sphere holds only about 37% of a neutral H atom's. The spread is the share of the atoms over which the spin lies, by the participation ratio of their spins' sizes. The pattern's standard deviation is that in field of all the ESR lines together, resolved splittings included, from the couplings of all the cell's In, Ga and H, taken as those isotopes, over all directions, at a g of 2 and in a much greater field. It isn't one line's width, and where one nucleus gives most of it, ESR may see separate lines. In, Ga and Zn count as bonded to O within 2.65, 2.35 and 2.5 Å, and to H within 2.45, 2.2 and 2.25, and H to O within 1.3.", "film's_making": "The film is modelled by 8 cubic, periodic and stoichiometric cells of 162 atoms, with no surface and no hydrogen of their own. A learned potential cooled each from a melt, at 30 K/ps from 1,900 to 700 K, at no pressure. Most compositions were cooled more slowly, but those like this one then tend to crystallise. r²SCAN relaxed the cells to zero pressure, though a cube keeps a shear stress of about 1 GPa, and aged them: it put a vacancy (neutral, and +2) or a proton at each O, or a hydride beside each metal atom, relaxed, undid that and relaxed again, and kept any form that was over 0.04 eV lower with no O–O or metal–metal bond. A wider search can still find lower ones. A sputtered or ALD film isn't made so, and its structure may differ.", "known_errors": "Such a form is almost never the stable one, and many sites have none. Of about 2,100, 99% lay over the mean of the two neighbouring charges in HSE06, and a neutral H atom by 1.7 to 3.2 eV. In eight small radicals in r²SCAN, each element's largest principal values were on average within 3% of those of PySCF with all electrons. In another, whose spin lies in a p orbital of O, r²SCAN's isotropic part there was 50% too large, and HSE06's 4%. At a Zn with spin in its d shell, the core's term that is left out can exceed the isotropic coupling. In six defects' cells in r²SCAN, four k-points moved the largest isotropic coupling by at most 3%, though in three the gap closed, so a larger cell, which wasn't tried, might not hold the electron so. LAK's and HSE06's values are at r²SCAN's structure, and would differ at their own. No second code has repeated a film.", "lab_check": "Against the largest principal values at ten nuclei, of interstitial Zn in ZnSe, H in CaF₂, muonium in MgO and the radicals ZnH, GaO and InO, HSE06's median miss was 5%, with eight within 30%, which passes our bars of 15% and three quarters. r²SCAN's was 5%, and LAK's 6%. But the only Ga and In among them, in GaO and InO, were 46 and 68% too small in HSE06, 30 and 44% in r²SCAN, and 10 and 12% in LAK. We found no measured coupling of a vacancy, or in a film.", "series": "Hyperfine couplings: added H atoms in amorphous In–Ga–Zn oxide (In:Ga:Zn = 1:1:2)", "cell": {"name": "cell 3, site 120", "atoms_with_no_defect": "In18 Ga18 Zn36 O90", "side_Å": 12.61, "film's_density_g/cm³": 5.67}, "charge": "0", "hydrogen_is": "H on metal", "atoms_within_4_Å_of_the_defect_or_described_below,_by_their_numbers_in_this_cell,_xyz_in_Å": "H 162: 0.00 0.00 0.00; Zn 44: 0.11 0.94 1.38; O 100: 1.04 -1.28 -1.41; In 5: -1.02 -1.64 -1.04; Zn 55: -0.82 1.63 -1.49; O 120: 1.31 -0.50 1.94; O 73: -1.55 1.71 0.70; Zn 52: 2.27 0.24 -1.15; O 97: 1.19 1.73 -1.61; O 156: -1.67 0.07 -2.16; O 127: -0.64 -2.74 0.87; O 92: 1.35 2.65 0.99; Zn 43: 0.72 -2.29 2.15; Ga 18: -2.84 0.91 1.79; O 143: -2.44 -0.89 2.31; O 119: -2.87 -2.02 -0.25; O 93: 3.45 0.65 0.44; O 76: 0.06 1.49 3.30; O 141: -0.52 3.57 -1.19; Zn 71: 3.37 -0.94 1.58; Ga 21: 1.37 3.51 -0.77; In 11: 0.75 -1.44 -3.52; Zn 70: 2.55 -2.69 -1.36; Ga 35: -2.51 -2.74 1.45; In 10: 1.75 0.25 3.85", "about_this_form": ["This form is a minimum in r²SCAN, but not in HSE06. Relaxing it in HSE06 in our DFT code led to another structure, with a move of 2.1 Å and a formation energy about 1.8 eV lower, whose highest electron lies in the conduction band. All values here, HSE06's included, are at r²SCAN's structure."], "electrons": "one fewer than O²⁻, OH⁻, H⁻ and H₂ need, as with a neutral H atom or a hole on O", "energy_over_the_mean_of_the_two_neighbouring_charges'_forms_(at_−1,_the_one_that_was_searched_as_H⁻_on_metal)_in_HSE06_in_dft,_which_is_positive_if_this_form_is_never_the_stable_one_eV": 2.25, "spin's_spread": {"r²SCAN": 0.048, "LAK": 0.048, "HSE06": 0.04}, "atom_with_the_most_spin_in_its_sphere": {"r²SCAN": "H 162", "LAK": "H 162", "HSE06": "H 162"}, "nuclei,_which_are_any_H_and_the_atoms_with_the_most_spin_or_contact_density": [{"nucleus": "¹H of atom 162", "neighbours_(and_how_many_O_each_metal_has)": "Zn at 1.67 Å (4 O), In at 2.19 Å (5 O); nearest O at 2.17 and 2.40 Å", "spin_in_s,_p_and_d": {"r²SCAN": "0.187 0.001 0.000", "LAK": "0.186 0.000 0.000", "HSE06": "0.219 0.000 0.000"}, "isotropic_coupling_MHz": {"r²SCAN": 728, "LAK": 717, "HSE06": 837}, "principal_values_MHz": {"r²SCAN": [724, 727, 731], "LAK": [714, 717, 721], "HSE06": [833, 837, 841]}}, {"nucleus": "¹⁷O of atom 73", "neighbours_(and_how_many_O_each_metal_has)": "Ga at 1.87 Å (4 O), Zn at 1.95 Å (4 O), Zn at 2.06 Å (4 O), Zn at 2.31 Å (4 O)", "from_the_defect_Å": 2.41, "in_the_perfect_film": "Ga at 1.87 Å (4 O), Zn at 1.89 Å (4 O), Zn at 2.12 Å (4 O), Zn at 2.23 Å (4 O)", "moved_from_there_Å": 0.13, "spin_in_s,_p_and_d": {"r²SCAN": "0.006 0.109 0.000", "LAK": "0.006 0.114 0.000", "HSE06": "0.006 0.114 0.000"}, "isotropic_coupling_MHz": {"r²SCAN": -45.8, "LAK": -49.7, "HSE06": -45.9}, "principal_values_MHz": {"r²SCAN": [-24.8, -25.0, -87.7], "LAK": [-29.3, -29.6, -90.4], "HSE06": [-23.9, -24.1, -89.8]}}, {"nucleus": "¹⁷O of atom 120", "neighbours_(and_how_many_O_each_metal_has)": "Zn at 1.90 Å (4 O), Zn at 1.96 Å (4 O), In at 2.10 Å (5 O), Zn at 2.13 Å (4 O)", "from_the_defect_Å": 2.4, "in_the_perfect_film": "Zn at 1.88 Å (4 O), Zn at 1.88 Å (4 O), In at 2.08 Å (5 O)", "moved_from_there_Å": 0.33, "spin_in_s,_p_and_d": {"r²SCAN": "0.006 0.104 0.000", "LAK": "0.006 0.109 0.000", "HSE06": "0.006 0.104 0.000"}, "isotropic_coupling_MHz": {"r²SCAN": -47.9, "LAK": -52.1, "HSE06": -47.4}, "principal_values_MHz": {"r²SCAN": [-27.8, -28.2, -87.6], "LAK": [-32.3, -32.7, -91.3], "HSE06": [-27.3, -27.6, -87.3]}}, {"nucleus": "⁶⁷Zn of atom 44", "neighbours": "O at 1.95, 1.96, 2.00 and 2.14 Å; H at 1.67 Å; nearest metal Zn at 2.82 Å", "from_the_defect_Å": 1.67, "in_the_perfect_film": "O at 1.88, 1.89, 2.01 and 2.07 Å; nearest metal Zn at 2.76 Å", "moved_from_there_Å": 0.23, "spin_in_s,_p_and_d": {"r²SCAN": "-0.009 0.002 0.102", "LAK": "-0.011 -0.001 0.109", "HSE06": "-0.010 0.005 0.091"}, "isotropic_coupling_MHz": {"r²SCAN": -45.1, "LAK": -48.3, "HSE06": -47.0}, "principal_values_MHz": {"r²SCAN": [-28.3, -38.7, -68.4], "LAK": [-30.8, -41.2, -72.7], "HSE06": [-29.4, -42.9, -68.7]}}, {"nucleus": "⁶⁷Zn of atom 70", "neighbours": "O at 2.00, 2.06, 2.06, 2.12, 2.17 and 2.32 Å; nearest metal Zn at 2.95 Å", "from_the_defect_Å": 3.95, "in_the_perfect_film": "O at 2.04, 2.07, 2.12, 2.13, 2.14 and 2.25 Å; nearest metal Zn at 2.90 Å", "moved_from_there_Å": 0.03, "spin_in_s,_p_and_d": {"r²SCAN": "0.000 0.000 0.010", "LAK": "0.000 0.000 0.011", "HSE06": "0.000 0.001 0.005"}, "isotropic_coupling_MHz": {"r²SCAN": -1.1, "LAK": -0.9, "HSE06": -0.9}, "principal_values_MHz": {"r²SCAN": [1.6, -2.3, -2.7], "LAK": [1.9, -2.1, -2.6], "HSE06": [0.7, -1.5, -1.8]}}, {"nucleus": "⁶⁷Zn of atom 55", "neighbours": "O at 1.90, 1.99, 2.02 and 2.31 Å; nearest metal Zn at 2.87 Å", "from_the_defect_Å": 2.35, "in_the_perfect_film": "O at 1.90, 1.99, 2.02 and 2.23 Å; nearest metal Zn at 2.89 Å", "moved_from_there_Å": 0.03, "spin_in_s,_p_and_d": {"r²SCAN": "-0.002 -0.001 0.005", "LAK": "-0.002 -0.002 0.005", "HSE06": "-0.002 -0.002 0.004"}, "isotropic_coupling_MHz": {"r²SCAN": -8.1, "LAK": -7.4, "HSE06": -9.5}, "principal_values_MHz": {"r²SCAN": [-6.9, -8.2, -9.3], "LAK": [-6.2, -7.5, -8.6], "HSE06": [-8.2, -9.7, -10.5]}}, {"nucleus": "¹¹⁵In of atom 5", "neighbours": "O at 2.04, 2.13, 2.15, 2.19 and 2.23 Å; H at 2.19 Å; nearest metal In at 3.06 Å", "from_the_defect_Å": 2.19, "in_the_perfect_film": "O at 2.05, 2.12, 2.14, 2.16 and 2.19 Å; nearest metal In at 3.04 Å", "moved_from_there_Å": 0.12, "spin_in_s,_p_and_d": {"r²SCAN": "-0.005 -0.001 0.007", "LAK": "-0.005 -0.001 0.007", "HSE06": "-0.007 -0.001 0.008"}, "isotropic_coupling_MHz": {"r²SCAN": -156, "LAK": -144, "HSE06": -183}, "principal_values_MHz": {"r²SCAN": [-142, -162, -163], "LAK": [-130, -151, -153], "HSE06": [-167, -190, -192]}}, {"nucleus": "¹¹⁵In of atom 10", "neighbours": "O at 1.99, 2.10, 2.13, 2.14 and 2.16 Å; nearest metal Zn at 3.03 Å", "from_the_defect_Å": 4.24, "in_the_perfect_film": "O at 2.03, 2.08, 2.12, 2.19 and 2.22 Å; nearest metal Zn at 2.99 Å", "moved_from_there_Å": 0.28, "spin_in_s,_p_and_d": {"r²SCAN": "-0.001 0.000 0.001", "LAK": "-0.001 0.000 0.001", "HSE06": "-0.001 0.001 0.001"}, "isotropic_coupling_MHz": {"r²SCAN": -25.3, "LAK": -32.0, "HSE06": -26.9}, "principal_values_MHz": {"r²SCAN": [-22.1, -26.5, -27.3], "LAK": [-28.9, -33.2, -33.7], "HSE06": [-23.5, -28.3, -28.9]}}], "ESR_pattern's_standard_deviation_mT": {"whole": {"r²SCAN": 21.0, "LAK": 20.1, "HSE06": 24.4}, "without_the_nucleus_that_adds_most": {"r²SCAN": 13.6, "LAK": 13.6, "HSE06": 15.6}}, "run_times": ["r²SCAN single point with spin, and hyperfine couplings, in VASP (163 atoms): 1,919 s on 16 vCPUs (AMD EPYC).", "LAK single point with spin, and hyperfine couplings, in VASP (163 atoms): 1,632 s on 16 vCPUs (Intel Xeon).", "HSE06 single point with spin, and hyperfine couplings, in VASP (163 atoms): 3,545 s on 32 vCPUs (AMD EPYC)."]}